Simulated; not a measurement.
{"formula": "Ti(AsO4)F", "space_group": "C2/c", "property": "surface energy and band edges", "of": {"face": "(1 1 1)", "termination": "O, with F at 0.61 Å and AsO at 1.67 Å beneath it as cut"}, "method": {"name": "r²SCAN on a slab, with HSE06 for the band edges that are marked so", "program": "dft", "known_error": "In our tests on ten faces, ionisation energies were on average 0.4 eV off in HSE06 and 0.8 in r²SCAN, and up to 1.1 and 1.7 too low (MgO), and seven faces' affinities 0.3 and 0.4 eV off on average, and up to 0.9 and 1.2; the surface energy is untested."}, "notes": ["The band edges are the crystal's own, and leave out the face's states in the gap.", "The cut isn't flat, but goes round some atoms.", "The cut breaks 3.7 Ti–F (1.96 Å) and 3.7 Ti–O (1.90 Å) bonds per nm², for the two new faces together.", "The slab is bare and stoichiometric. A learned potential (PET-OMat) chose its cut and starting positions, from which r²SCAN relaxed it, with its middle held. A reconstruction may have been missed.", "The remaining notes are on the crystal's structure and ground state.", "In a wide-gap oxide of Ti, V, Nb, Ta, Mo or W, the gap in r²SCAN is typically 0 to 15% below the measured edge of absorption, by our tests."], "values": {"surface_energy_J_per_m2": 0.73, "ionisation_energy_eV": 9.74, "electron_affinity_eV": 6.48, "ionisation_energy_hse06_eV": 10.69, "electron_affinity_hse06_eV": 6.13, "gap_at_face_eV": 2.18, "filled_surface_states_above_valence_top_eV": 1.08, "tensile_surface_stress_averaged_over_directions_N_per_m": 1.1, "outer_atoms_move_out_from_slab_middle_A": {"O": 0.41}}, "structure": {"cell": {"a": 7.58, "b": 7.289, "c": 7.474, "beta": 119.65}, "sites": [["Ti", "4c", 0.25, 0.25, 0], ["As", "4e", 0, 0.1342, 0.25], ["O", "8f", 0.1156, 0.2702, 0.1589], ["O", "8f", 0.1716, -0.0007, 0.9412], ["F", "4e", 0, 0.6797, 0.25]], "relaxed_in": "r²SCAN", "starting_structure": "a guess, made by putting other elements into another crystal's structure, and relaxing or resizing it with learned potentials", "slab": {"atoms": 84, "thickness_A": 20.1, "surface_cell": {"a": 5.26, "b": 10.44, "gamma": 103.2}}}, "ground_state": {"method": "r²SCAN", "program": "dft", "energy_above_hull_meV_per_atom": 0, "magnetic_order": "none"}, "run_times": {"this_property": ["The learned potential PET-OMat, first guess at the structure, which DFT may not use (14 atoms): 10 s on 4 vCPUs (AMD EPYC).", "The learned potential PET-OMat, screening and relaxations of candidate slabs, 4 runs (at most 128 atoms): from 2.7 min (1 face) to 16 min (13 faces) on 16 vCPUs (AMD EPYC), summing to 28 min.", "r²SCAN relaxation in a fixed cell, 6 runs (cell with vacuum): from 36 s (56 atoms, 8 k-points, 9 steps) to 99 s (126 atoms, 6 k-points, 8 steps) on 16 vCPUs, summing to 6.2 min.", "r²SCAN single point, 11 runs: from 14 s (56 atoms, 6 k-points, cell with vacuum) to 3.9 min (70 atoms, 88 k-points, cell with vacuum) on 16 vCPUs (AMD EPYC), summing to 8.8 min.", "r²SCAN single point, 4 runs (14 atoms): from 10 s to 18 s (both of those: 60 k-points) on 4 vCPUs, summing to 61 s.", "r²SCAN single point with band energies, 3 runs (cell with vacuum): from 61 s (70 atoms, 12 k-points, bands at 29 k-points) to 2.4 min (126 atoms, 6 k-points, bands at 17 k-points) on 16 vCPUs (AMD EPYC), summing to 4.7 min.", "r²SCAN single point with band energies, 2 runs (14 atoms, bands at 1 k-point): 8 s (45 k-points) and 13 s (32 k-points) on 4 vCPUs.", "HSE06 single point with band energies (14 atoms, 32 k-points, bands at 2 k-points): 14 s on 16 vCPUs (AMD EPYC).", "HSE06 single point, 2 runs (cell with vacuum): 72 s (84 atoms, 2 k-points) and 93 s (56 atoms, 6 k-points) on 16 vCPUs (AMD EPYC).", "Together these used 14 vCPU-hours.", "These runs were for 4 cuts of its faces together."]}}